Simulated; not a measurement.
{"formula": "C18H14N4S3", "space_group": "C2/c", "property": "band gap", "method": {"name": "HSE06, without phonons or spin–orbit coupling, but for the values that name the coupling", "program": "dft", "known_error": ""}, "notes": ["Coordinates of k are in the reciprocal axes of the conventional cell."], "values": {"band_gap_eV": 2.38, "gap_type": "direct", "valence_top_at": "zone-boundary point k = (0, 1, 0)", "conduction_bottom_at": "zone-boundary point k = (0, 1, 0)", "least_direct_gap_eV": 2.38, "band_gap_with_spin_orbit_eV": 2.38}, "structure": {"cell": {"a": 13.645, "b": 12.056, "c": 11.913, "beta": 124}, "sites": [["C", "8f", 0.0089, 0.2265, 0.3907], ["C", "8f", 0.0353, 0.4177, 0.3219], ["C", "8f", 0.0425, 0.3787, 0.8224], ["C", "8f", 0.079, 0.4808, 0.8932], ["C", "8f", 0.0859, 0.1237, 0.4302], ["C", "8f", 0.1401, 0.3765, 0.542], ["C", "8f", 0.1473, 0.4909, 0.532], ["C", "8f", 0.1964, 0.3368, 0.6758], ["C", "8f", 0.2478, 0.4225, 0.7664], ["H", "8f", 0.0304, 0.231, 0.0506], ["H", "8f", 0.034, 0.0509, 0.4209], ["H", "8f", 0.0643, 0.2243, 0.2153], ["H", "8f", 0.119, 0.1106, 0.3664], ["H", "8f", 0.1626, 0.1289, 0.5349], ["H", "8f", 0.1993, 0.2519, 0.7063], ["H", "8f", 0.204, 0.0823, 0.1246], ["N", "8f", 0.0728, 0.3309, 0.4137], ["N", "8f", 0.0744, 0.2771, 0.8755], ["S", "4e", 0, 0.8091, 0.25], ["S", "8f", 0.227, 0.4499, 0.1894]], "relaxed_in": "r²SCAN+rVV10", "starting_structure": "a measured one from the Crystallography Open Database"}, "ground_state": {"method": "r²SCAN+rVV10", "program": "dft", "energy_above_hull_meV_per_atom": 233, "band_gap_eV": 1.84, "magnetic_order": "none"}, "notes_on_the_results": {"notes": ["The conduction bands are as low at a point near k = (0, 0.8, 0), to within 0.01 eV.", "Spin–orbit coupling doesn't change the gap in r²SCAN on this structure, and so is taken not to change HSE06's."]}, "run_times": {"this_property": ["HSE06 single point with band energies (78 atoms, 12 k-points, bands at 5 k-points): 52 s on 32 vCPUs (Intel Xeon).", "r²SCAN single point, 2 runs (78 atoms): 9 s (12 k-points) and 19 s (45 k-points) on 16 vCPUs (Intel Xeon).", "r²SCAN single point with band energies, 2 runs (78 atoms, 12 k-points): 17 s (bands at 16 k-points) and 22 s (bands at 59 k-points) on 16 vCPUs.", "r²SCAN+SOC single point with band energies (78 atoms, 12 k-points, with a search for the band edges over many further k-points): 40 s on 16 vCPUs (Intel Xeon).", "Together these used 56 vCPU-minutes.", "Of these, the runs added for a study of the band edges with spin–orbit coupling (methods run: r²SCAN, r²SCAN+SOC) used 29 vCPU-minutes.", "A calculation may also rest on runs that weren't added for it."]}}